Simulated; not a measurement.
{"formula": "YGaIrO6", "space_group": "P-31c", "property": "electronic permittivity and Born charges", "method": {"name": "HSE06 perturbation theory, with the ions held, on the structure from r²SCAN, in its magnetic order and averaged over that order's domains", "program": "dft", "known_error": "In our tests of HSE06 on 15 magnetic insulators, beside four in which it gave no value or didn't finish, the electronic permittivity was typically 6% from the measured one, and no crystal's mean error was much over 10%, except in two compounds of Eu, whose values were 20 and 51% too high, but no tested crystal had a moment on a 4d or 5d metal."}, "notes": ["The indices and the reflectance, at normal incidence, hold well below the gap and above the vibrations, and the polarisability is by Clausius and Mossotti's relation. A single permittivity is a mean over directions, and the single index and the reflectance follow from the mean electronic permittivity. The principal indices are listed lowest first, and the birefringence is their spread.", "Tensors have x along a and y in the plane of a and b, and a Born tensor is that of the atom at its site's listed position, with a row for each direction of the field.", "The structure's stability wasn't tested in HSE06.", "The values leave out spin–orbit coupling.", "The remaining notes are on the crystal's structure and ground state.", "The magnetic orders were compared without spin–orbit coupling, which is strong on Ir, and can change which is lowest.", "r²SCAN can choose the wrong magnetic order, or give one to a crystal that really has none."], "caution": "Some of these results are doubtful; see the notes after them.", "values": {"electronic_permittivity": 6.04, "refractive_index": 2.46, "principal_refractive_indices": [2.261, 2.549, 2.549], "birefringence": 0.288, "reflectance_below_the_gap": 0.178, "electronic_polarisability_Å3_per_formula_unit": 16.3, "electronic_permittivity_tensor": [[6.5, 0, 0], [0, 6.5, 0], [0, 0, 5.11]], "born_charges_e": [{"site": "Y", "mean": 4.79, "tensor": [[4.11, -1.35, 0], [1.35, 4.11, 0], [0, 0, 6.15]]}, {"site": "Ga", "mean": 3.42, "tensor": [[4.73, 0, 0], [0, 4.73, 0], [0, 0, 0.8]]}, {"site": "Ir", "mean": 6.65, "tensor": [[7.27, 0, 0], [0, 7.27, 0], [0, 0, 5.4]]}, {"site": "O", "mean": -2.48, "tensor": [[-2.54, -1.13, -0.56], [-0.65, -2.83, -1.04], [-0.15, -1.31, -2.06]]}]}, "structure": {"cell": {"a": 5.103, "c": 9.691}, "sites": [["Y", "2b", 0, 0, 0], ["Ga", "2c", "1/3", "2/3", 0.25], ["Ir", "2d", "2/3", "1/3", 0.25], ["O", "12i", 0.0074, 0.364, 0.6407]], "relaxed_in": "r²SCAN", "starting_structure": "a calculated one from the Alexandria database"}, "ground_state": {"method": "r²SCAN", "program": "dft", "energy_above_hull_meV_per_atom": 34, "magnetic_order": "antiferromagnetic", "kind_of_order_is_decided_in_this_method": false}, "notes_on_the_results": {"notes": ["Where the gap without exact exchange is narrow or closed, as it is here, HSE06's electronic permittivity can be far off.", "The remaining notes are on the crystal's structure and ground state.", "The magnetic order is undecided, since the states that were compared may fill their orbitals differently.", "Without a U, the gap in r²SCAN of a compound with moments on an open d shell can be several times too narrow."]}, "run_times": {"this_property": ["HSE06 single point (36 atoms, 24 k-points, spin-polarised): 3.3 min on 16 vCPUs (Intel Xeon).", "HSE06 DFPT permittivity and Born charges with their ground state (36 atoms, 24 k-points, further k-points of its own for the field's response, spin-polarised): 38 min on 32 vCPUs (Intel Xeon).", "Together these used 21 vCPU-hours."]}}